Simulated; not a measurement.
{"formula": "Ca4GdO(BO3)3", "space_group": "Cm", "property": "the elastic constants, and the bulk, shear and Young's moduli", "method": {"name": "small strains, starting from the crystal as relaxed in RPBE", "program": "our DFT code", "run_in": "RPBE", "as_run": ["Our DFT code strained the relaxed crystal, in RPBE."], "in_general": "The cell is strained slightly along each independent direction, its atoms are relaxed, and the elastic constants are read from the stresses, in the ground state's own method and magnetic order. The moduli are Hill's means for a dense polycrystal at 0 K. They say how a perfect crystal gives at first, and nothing of when it yields or breaks. Our DFT code, VASP or ABINIT gives the forces and stresses, and our own scripts fit the constants to them. Outside our DFT code they also relax the atoms, and they correct VASP's stress for its cutoff."}, "notes": ["Our DFT code strained the relaxed crystal, in RPBE."], "values": {"bulk_modulus_in_GPa": 86, "shear_modulus_in_GPa": 40, "Young's_modulus_in_GPa": 104}, "structure": {"cell": {"a": 8.237, "b": 16.364, "c": 3.626, "beta": 101.41}, "sites": [["Ca", "4b", 0, 0.1131, 0], ["Ca", "4b", 0.1212, 0.3191, 0.3341], ["Gd", "2a", 0.3592, 0, 0.6784], ["B", "2a", 0.7336, 0, 0.3752], ["B", "4b", 0.3053, 0.1955, 0.7515], ["O", "2a", 0.1884, 0, 0.0973], ["O", "2a", 0.5601, 0, 0.2877], ["O", "4b", 0.1492, 0.1727, 0.5553], ["O", "4b", 0.3187, 0.4261, 0.4189], ["O", "4b", 0.3227, 0.2704, 0.9351], ["O", "4b", 0.442, 0.1437, 0.7588]], "relaxed_in": "RPBE", "starting_structure": "a measured one from the Crystallography Open Database"}, "notes_on_the_results": {"notes": ["Elastic constants in GPa (atoms relaxed under strains of about 1%, x along a and y in the plane of a and b, averaged over magnetic domains): C₁₁ = 146, C₁₂ = 53.4, C₁₃ = 61.7, C₂₂ = 150, C₂₃ = 55.8, C₃₃ = 141, C₄₄ = 29.8, C₅₅ = 39.5, C₆₆ = 46.2, C₁₅ = 4.6, C₂₅ = 2.0, C₃₅ = 3.7, C₄₆ = 4.1.", "A polycrystal, by Hill's mean: bulk modulus 86.4 GPa, shear modulus 40.1 GPa, Young's modulus 104 GPa, Poisson's ratio 0.30."]}, "run_times": {"this_calculation": ["Our DFT code, RPBE relaxation in a fixed cell for the elastic constants, 13 runs (36 atoms, 45 k-points, spin-polarised): from 84 s (6 steps) to 4.6 min (8 steps) on 16 vCPUs, summing to 36 min."]}}